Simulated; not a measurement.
{"series": "elimination from an adsorbed fragment, as the face changes (reaction: GeH₃* → GeH* + H₂(g); crystal: Si; cover of the other sites: H)", "what_changes": "the face", "about": "These values are gathered from the members' own records, and the series may have further members that aren't given here. A pair of members is compared in the methods that have both. The methods disagree on it if two put it in opposite orders, each by more than any stated margin, and it's otherwise too close to tell if one is within that margin. Signs are counted likewise. A percentage is null where the mean size is within the margin. Agreement between methods doesn't show that they're right.", "quantities": [{"quantity": "the largest rise on the whole way from the reactants to the products, any desorption included, in eV", "methods_and_checks": ["Plane-wave PAW DFT on slabs in the DFT code, with no zero-point terms. A learned potential proposed the structures, r²SCAN+rVV10 converged them, and any other method is a single point on those. This sort of step hasn't been checked against measurements. Where 17 of our saddles' energies from the gas were set against experiments, mostly for small molecules on silicon and metals, r²SCAN+rVV10 was off by 0.38 eV on average (70% of their mean size), and too low in 16. On the same structures the error was 0.30 eV (55%) in rev-vdW-DF2, 0.28 eV (51%) in RPBE. RPBE has no dispersion term, so can put a state that dispersion binds, as it does a large adsorbed molecule, far too high. The methods' agreement is therefore also counted without it. A value “on a cluster” is a hybrid's on the slab, corrected to the named method on a cluster that is cut from it, and so isn't independent of that hybrid's."], "members": [{"member": "(001)-2×1, at the two atoms of one dimer (Si–GeH₃ and Si–H)", "note": "Its own record lists a doubt. In its lowest product a fragment is also bonded to a further atom of the surface, and other members may have missed such a form.", "r²SCAN+rVV10": 1.71, "CCSD(T) on a cluster": 1.89, "HSE06-D3(BJ)": 1.76, "rev-vdW-DF2": 1.54, "RPBE": 1.63, "ωB97M-V": 1.85}, {"member": "(110), at two bonded surface atoms (Si–GeH₃ and Si–H)", "note": "Its own record lists a doubt. One of its bonds parts where no saddle was located, so its value may be too low.", "r²SCAN+rVV10": 1.71, "CCSD(T) on a cluster": 1.89, "HSE06-D3(BJ)": 1.75, "rev-vdW-DF2": 1.53, "RPBE": 1.6, "ωB97M-V": 1.85}], "agreement": {"margin": 0.03, "all methods but CCSD(T) on a cluster and RPBE": {"on_each_member's_sign": {"agree": 2, "disagree": 0}, "on_each_pair's_order": {"agree": 0, "disagree": 0, "too_close_to_tell": 1}}, "all methods": {"on_each_member's_sign": {"agree": 2, "disagree": 0}, "on_each_pair's_order": {"agree": 0, "disagree": 0, "too_close_to_tell": 1}}, "HSE06-D3(BJ) against r²SCAN+rVV10": {"on_each_member's_sign": {"agree": 2, "disagree": 0}, "on_each_pair's_order": {"agree": 0, "disagree": 0, "too_close_to_tell": 1}, "mean_difference": 0.045, "mean_absolute_difference_as_percent_of_the_mean_size": 2.6, "mean_absolute_difference_in_changes_between_members_as_percent_of_their_mean_size": null}, "rev-vdW-DF2 against r²SCAN+rVV10": {"on_each_member's_sign": {"agree": 2, "disagree": 0}, "on_each_pair's_order": {"agree": 0, "disagree": 0, "too_close_to_tell": 1}, "mean_difference": -0.175, "mean_absolute_difference_as_percent_of_the_mean_size": 10.2, "mean_absolute_difference_in_changes_between_members_as_percent_of_their_mean_size": null}, "ωB97M-V against r²SCAN+rVV10": {"on_each_member's_sign": {"agree": 2, "disagree": 0}, "on_each_pair's_order": {"agree": 0, "disagree": 0, "too_close_to_tell": 1}, "mean_difference": 0.14, "mean_absolute_difference_as_percent_of_the_mean_size": 8.2, "mean_absolute_difference_in_changes_between_members_as_percent_of_their_mean_size": null}, "CCSD(T) on a cluster against r²SCAN+rVV10": {"on_each_member's_sign": {"agree": 2, "disagree": 0}, "on_each_pair's_order": {"agree": 0, "disagree": 0, "too_close_to_tell": 1}, "mean_difference": 0.18, "mean_absolute_difference_as_percent_of_the_mean_size": 10.5, "mean_absolute_difference_in_changes_between_members_as_percent_of_their_mean_size": null}, "RPBE against r²SCAN+rVV10": {"on_each_member's_sign": {"agree": 2, "disagree": 0}, "on_each_pair's_order": {"agree": 0, "disagree": 0, "too_close_to_tell": 1}, "mean_difference": -0.095, "mean_absolute_difference_as_percent_of_the_mean_size": 5.6, "mean_absolute_difference_in_changes_between_members_as_percent_of_their_mean_size": null}}}, {"quantity": "the reaction energy, in eV", "methods_and_checks": ["Plane-wave PAW DFT on slabs in the DFT code, with no zero-point terms. A learned potential proposed the structures, r²SCAN+rVV10 converged them, and any other method is a single point on those. This sort of step hasn't been checked against measurements. Where 17 of our saddles' energies from the gas were set against experiments, mostly for small molecules on silicon and metals, r²SCAN+rVV10 was off by 0.38 eV on average (70% of their mean size), and too low in 16. On the same structures the error was 0.30 eV (55%) in rev-vdW-DF2, 0.28 eV (51%) in RPBE. RPBE has no dispersion term, so can put a state that dispersion binds, as it does a large adsorbed molecule, far too high. The methods' agreement is therefore also counted without it. A value “on a cluster” is a hybrid's on the slab, corrected to the named method on a cluster that is cut from it, and so isn't independent of that hybrid's."], "members": [{"member": "(001)-2×1, at the two atoms of one dimer (Si–GeH₃ and Si–H)", "note": "Its own record lists a doubt. In its lowest product a fragment is also bonded to a further atom of the surface, and other members may have missed such a form.", "r²SCAN+rVV10": 1.41, "HSE06-D3(BJ)": 1.41, "rev-vdW-DF2": 1.16, "RPBE": 1.2, "ωB97M-V": 1.44}, {"member": "(110), at two bonded surface atoms (Si–GeH₃ and Si–H)", "note": "Its own record lists a doubt.", "r²SCAN+rVV10": 1.39, "CCSD(T) on a cluster": 1.51, "HSE06-D3(BJ)": 1.39, "rev-vdW-DF2": 1.08, "RPBE": 1.03, "ωB97M-V": 1.5}], "agreement": {"margin": 0.03, "all methods but RPBE and CCSD(T) on a cluster": {"on_each_member's_sign": {"agree": 2, "disagree": 0}, "on_each_pair's_order": {"agree": 0, "disagree": 1}}, "all methods": {"on_each_member's_sign": {"agree": 2, "disagree": 0}, "on_each_pair's_order": {"agree": 0, "disagree": 1}}, "HSE06-D3(BJ) against r²SCAN+rVV10": {"on_each_member's_sign": {"agree": 2, "disagree": 0}, "on_each_pair's_order": {"agree": 0, "disagree": 0, "too_close_to_tell": 1}, "mean_difference": 0.0, "mean_absolute_difference_as_percent_of_the_mean_size": 0.0, "mean_absolute_difference_in_changes_between_members_as_percent_of_their_mean_size": null}, "rev-vdW-DF2 against r²SCAN+rVV10": {"on_each_member's_sign": {"agree": 2, "disagree": 0}, "on_each_pair's_order": {"agree": 0, "disagree": 0, "too_close_to_tell": 1}, "mean_difference": -0.28, "mean_absolute_difference_as_percent_of_the_mean_size": 20.0, "mean_absolute_difference_in_changes_between_members_as_percent_of_their_mean_size": null}, "ωB97M-V against r²SCAN+rVV10": {"on_each_member's_sign": {"agree": 2, "disagree": 0}, "on_each_pair's_order": {"agree": 0, "disagree": 0, "too_close_to_tell": 1}, "mean_difference": 0.07, "mean_absolute_difference_as_percent_of_the_mean_size": 5.0, "mean_absolute_difference_in_changes_between_members_as_percent_of_their_mean_size": null}, "RPBE against r²SCAN+rVV10": {"on_each_member's_sign": {"agree": 2, "disagree": 0}, "on_each_pair's_order": {"agree": 0, "disagree": 0, "too_close_to_tell": 1}, "mean_difference": -0.285, "mean_absolute_difference_as_percent_of_the_mean_size": 20.4, "mean_absolute_difference_in_changes_between_members_as_percent_of_their_mean_size": null}}}]}